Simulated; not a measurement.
{"formula": "Rb2CaHg2Se4", "space_group": "C2/m", "property": "orbital make-up of the electronic states", "method": {"name": "r²SCAN+rVV10, with Löwdin's projections of the states", "program": "our DFT code", "known_error": "In our tests on 61 crystals, our DFT code and VASP agreed within 0.05 eV on a centre and 1 point on a share nine times in ten, but another choice of orbitals often changes a share by 10 to 60% of itself, and typically moves a centre by 0.1 eV, or by 0.3 for an early metal's d and 0.7 for a metal's p."}, "notes": ["Our DFT code projects the states on free atoms' orbitals, made orthogonal by Löwdin's method, and our own script averages over energy, so counts and shares are approximate.", "A shell's centre is the mean energy of the middle 80% of its filled states, over all its element's atoms, and its marks are the means around their 10% and 90% points. Its count includes its share of the bonds, so a formally empty shell has one too.", "Energies are from the valence-band top, and states are counted down to −17 eV. A shell may have gaps between its marks, so its centre is a mean and needn't be a level. Weight in a distant band can pull a mark far out, and the centre too.", "The shares of the highest filled and the lowest empty state are means over any states that are degenerate with them. Those within 0.3 eV can differ, since a flatter band nearby can outweigh that state.", "The empty d shell of Ca is projected on for the shares, and not for the counts.", "The d shell of Ca is wide enough to take in part of the neighbours' states, so its weight in the filled states can be too high.", "These states are calculated without spin–orbit coupling, which would split Hg 5d, Rb 4p and Se 4p.", "The remaining notes are on the crystal's structure and ground state.", "The gap in r²SCAN+rVV10 is typically 20 to 30% too narrow, by our tests.", "With spin–orbit coupling a gap in r²SCAN+rVV10 is usually too narrow, so it needn't be nearer the real one than the gap without."], "caution": "Some of these results are doubtful; see the notes after them.", "values": {"filled_shells": {"Rb 4p": {"electrons_per_atom": 6.0, "centre_eV": -10.72, "lower_mark_eV": -10.9, "upper_mark_eV": -10.6}, "Hg 5d": {"electrons_per_atom": 10.0, "centre_eV": -6.59, "lower_mark_eV": -6.9, "upper_mark_eV": -5.7}, "Se 4p": {"electrons_per_atom": 5.1, "centre_eV": -1.63, "lower_mark_eV": -4.5, "upper_mark_eV": -0.5}}, "shares_within_0.3_eV_of_the_valence_band_top_percent": {"Se 4p": 93, "Hg 5d": 4, "Ca 3d": 1, "the rest": 2}, "shares_within_0.3_eV_of_the_conduction_band_bottom_percent": {"Se 4p": 33, "Ca 3d": 1, "the rest": 65}, "shares_of_the_highest_filled_state_percent": {"Se 4p": 96, "Hg 5d": 2, "the rest": 2}, "shares_of_the_lowest_empty_state_percent": {"Se 4p": 27, "Ca 3d": 2, "the rest": 71}}, "structure": {"cell": {"a": 16.236, "b": 4.316, "c": 8.072, "beta": 108.82}, "sites": [["Rb", "4i", 0.1258, 0, 0.5594], ["Ca", "2a", 0, 0, 0], ["Hg", "4i", 0.3353, 0, 0.0163], ["Se", "4i", 0.2057, 0, 0.1949], ["Se", "4i", 0.489, 0, 0.2434]], "relaxed_in": "r²SCAN+rVV10", "starting_structure": "a calculated one from the Alexandria database"}, "ground_state": {"method": "r²SCAN+rVV10", "program": "our DFT code", "energy_above_hull_meV_per_atom": 16, "magnetic_order": "none"}, "notes_on_the_results": {"notes": ["The highest energy at which Rb 4p holds most of the states is −10.56 eV, and the next band begins 3.55 eV above that.", "The rest of the states lies in shells that aren't named, such as most elements' outer s, or in no orbital, as between the atoms. At the conduction-band bottom it is so large that the named shells are a poor description. Most metals' empty p shells aren't projected on, so their neighbours' counts and shares take in part of that weight."]}, "run_times": {"this_property": ["Our DFT code, r²SCAN+rVV10 single point with density of states, 2 runs (9 atoms, 144 k-points, 1,352-point k-mesh for the density of states): 50 to 79 s each on 16 vCPUs (Intel Xeon).", "Of these, the runs added for the analysis of the shells (methods run: r²SCAN+rVV10) used 21 vCPU-minutes.", "Of these, the runs added for the analysis of the band edges (methods run: r²SCAN+rVV10) used 13 vCPU-minutes.", "A calculation may also rest on runs that weren't added for it."]}}